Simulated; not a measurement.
{"formula": "K2NpS3", "space_group": "C2/m", "property": "orbital make-up of the electronic states", "method": {"name": "r²SCAN+rVV10, with Löwdin's projections of the states", "program": "our DFT code", "known_error": "In our tests on 61 crystals, our DFT code and VASP agreed within 0.05 eV on a centre and 1 point on a share nine times in ten, but another choice of orbitals often changes a share by 10 to 60% of itself, and typically moves a centre by 0.1 eV, or by 0.3 for an early metal's d and 0.7 for a metal's p."}, "notes": ["Our DFT code projects the states on free atoms' orbitals, made orthogonal by Löwdin's method, and our own script averages over energy, so counts and shares are approximate.", "A shell's centre is the mean energy of the middle 80% of its filled states, over all its element's atoms, and its marks are the means around their 10% and 90% points. Its count includes its share of the bonds, so a formally empty shell has one too.", "Energies are from the valence-band top, and states are counted down to −12 eV, or −17 for K 3p, Np 6d and S 3p. A shell may have gaps between its marks, so its centre is a mean and needn't be a level. Weight in a distant band can pull a mark far out, and the centre too.", "In reality the 5f states of Np are much changed by spin–orbit coupling and by correlation, which are left out, so their figures are only a rough guide.", "The shares of the highest filled and the lowest empty state are means over any states that are degenerate with them. Those within 0.3 eV can differ, since a flatter band nearby can outweigh that state.", "The rest of the states lies in shells that aren't named, such as most elements' outer s, or in no orbital, as between the atoms. Most metals' empty p shells aren't projected on, so their neighbours' counts and shares take in part of that weight.", "The d shell of Np is wide enough to take in part of the neighbours' states, so its weight in the filled states can be too high.", "The remaining notes are on the crystal's structure and ground state.", "A partly filled 5f shell has several states in r²SCAN, and a calculation can end in one that is up to 0.1 eV per atom above the lowest, with another gap and another ranking of the magnetic orders.", "The ground state's moments on neptunium are the spins alone, without the orbital moments that spin–orbit coupling brings. The real moments on neptunium, and their order, may be quite different, or they may vanish.", "r²SCAN puts the filled 5f levels of neptunium too high and the empty ones too low, so the real gap may be much wider than r²SCAN's.", "With spin–orbit coupling a gap in r²SCAN+rVV10 is usually too narrow, so it needn't be nearer the real one than the gap without.", "r²SCAN+rVV10 can choose the wrong magnetic order, or give one to a crystal that really has none."], "values": {"filled_shells": {"K 3p": {"electrons_per_atom": 6.0, "centre_eV": -13.05, "lower_mark_eV": -13.3, "upper_mark_eV": -12.4}, "Np 6d": {"electrons_per_atom": 2.3, "centre_eV": null, "lower_mark_eV": null, "upper_mark_eV": -1.6}, "Np 5f": {"electrons_per_atom": 3.9, "centre_eV": -0.69, "lower_mark_eV": -1.7, "upper_mark_eV": -0.1}, "S 3p": {"electrons_per_atom": 4.8, "centre_eV": -1.73, "lower_mark_eV": -2.8, "upper_mark_eV": -0.9}}, "shares_within_0.3_eV_of_the_valence_band_top_percent": {"Np 5f": 69, "S 3p": 28, "Np 6d": 1, "the rest": 2}, "shares_within_0.3_eV_of_the_conduction_band_bottom_percent": {"Np 5f": 87, "S 3p": 7, "Np 6d": 3, "the rest": 3}, "shares_of_the_highest_filled_state_percent": {"Np 5f": 63, "S 3p": 34, "Np 6d": 1, "the rest": 2}, "shares_of_the_lowest_empty_state_percent": {"Np 5f": 89, "S 3p": 6, "Np 6d": 2, "the rest": 3}}, "structure": {"cell": {"a": 7.228, "b": 12.499, "c": 7.63, "beta": 108.57}, "sites": [["K", "2a", 0, 0, 0], ["K", "2d", 0, 0.5, 0.5], ["K", "4g", 0, 0.3461, 0], ["Np", "4h", 0, 0.1678, 0.5], ["S", "4i", 0.1972, 0, 0.7051], ["S", "8j", 0.242, 0.1871, 0.2909]], "relaxed_in": "r²SCAN+rVV10", "starting_structure": "a calculated one from the Alexandria database"}, "ground_state": {"method": "r²SCAN+rVV10", "program": "our DFT code", "energy_above_hull_meV_per_atom": 0, "magnetic_order": "antiferromagnetic"}, "notes_on_the_results": {"notes": ["Part of Np 6d lies far down, among the s bands, which pull its lower mark down to −11.5 eV, and can pull its centre too, which comes out at −3.76 eV, so neither is given as a value.", "The highest energy at which K 3p holds most of the states is −12.58 eV, and the next band begins 0.45 eV above that."]}, "run_times": {"this_property": ["Our DFT code, r²SCAN+rVV10 single point with density of states (24 atoms, 48 k-points, 320-point k-mesh for the density of states, spin-polarised): 6.2 min on 16 vCPUs (Intel Xeon)."]}}